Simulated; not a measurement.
{"formula": "La2ZrS5", "space_group": "Pnma", "property": "dielectric response", "method": {"name": "r²SCAN perturbation theory, at 0 K", "program": "dft"}, "notes": ["In our tests on crystals that have gaps under 1.5 eV and no Pb or Bi, the electronic permittivity was up to 40% off.", "The indices and the reflectance, at normal incidence, hold well below the gap and above the vibrations, and the polarisability is by Clausius and Mossotti's relation. A single permittivity is a mean over directions, and the single index and the reflectance follow from the mean electronic permittivity. The principal indices are listed lowest first, and the birefringence is their spread.", "Tensors have x along a and y in the plane of a and b, and a Born tensor is that of the atom at its site's listed position, with a row for each direction of the field. An element's sites are numbered in the structure's order.", "The listed frequencies are harmonic, at Γ and transverse, with each degenerate set given once. Stability away from Γ wasn't calculated.", "The remaining notes are on the crystal's structure and ground state.", "The gap in r²SCAN is typically 20 to 30% too narrow, by our tests."], "caution": "Some of these results are doubtful; see the notes after them.", "structure": {"cell": {"a": 11.599, "b": 8.224, "c": 7.445}, "sites": [["La", "8d", 0.1724, 0.0013, 0.0529], ["Zr", "4c", 0.0093, 0.25, 0.5729], ["S", "4c", 0.0046, 0.25, 0.9417], ["S", "4c", 0.19, 0.25, 0.3576], ["S", "4c", 0.2932, 0.25, 0.8368], ["S", "8d", 0.0762, 0.5339, 0.6739]], "relaxed_in": "r²SCAN", "starting_structure": "a measured one from the Crystallography Open Database"}, "values": {"static_permittivity": 21.1, "electronic_permittivity": 8.19, "ionic_permittivity": 12.9, "refractive_index": 2.86, "principal_refractive_indices": [2.824, 2.828, 2.933], "birefringence": 0.109, "reflectance_below_the_gap": 0.232, "electronic_polarisability_Å3_per_formula_unit": 29.9, "static_permittivity_tensor": [[23.8, 0, 0], [0, 20.8, 0], [0, 0, 18.6]], "electronic_permittivity_tensor": [[8.0, 0, 0], [0, 8.6, 0], [0, 0, 7.97]], "born_charges_e": [{"site": "La", "mean": 4.25, "tensor": [[4.42, 0.22, -0.06], [-0.06, 4.27, -0.36], [0.07, -0.38, 4.08]]}, {"site": "Zr", "mean": 4.74, "tensor": [[4.36, 0, -0.41], [0, 5.98, 0], [-0.66, 0, 3.89]]}, {"site": "S1", "mean": -2.68, "tensor": [[-2.86, 0, -0.24], [0, -2.98, 0], [-0.34, 0, -2.21]]}, {"site": "S2", "mean": -2.7, "tensor": [[-2.47, 0, 0.13], [0, -2.78, 0], [0.14, 0, -2.86]]}, {"site": "S3", "mean": -2.73, "tensor": [[-2.92, 0, 0.28], [0, -2.86, 0], [-0.19, 0, -2.4]]}, {"site": "S4", "mean": -2.57, "tensor": [[-2.47, -0.01, -0.25], [-0.08, -2.95, 0.36], [-0.12, 0.23, -2.29]]}], "infrared_active_frequencies_cm-1": [75, 81, 82, 94, 108, 111, 116, 124, 135, 145, 163, 168, 184, 191, 193, 199, 205, 214, 216, 221, 224, 229, 234, 247, 249, 251, 262, 267, 280, 287, 293, 320, 326, 329, 331], "permittivity_that_each_adds": [0.18, 0.73, 0.02, 0.04, 2.33, 0.74, 0.03, 0.05, 0.08, 0.39, 0.12, 0.02, 0.56, 0.09, 1.85, 0.7, 0.95, 0.21, 0.04, 0.95, 0.4, 0.26, 0.29, 0.03, 0.18, 0.36, 0.75, 0.43, 0.0, 0.03, 0.05, 0.01, 0.0, 0.01, 0.03], "other_optical_frequencies_cm-1": [50, 59, 70, 74, 77, 82, 90, 95, 105, 105, 106, 106, 114, 116, 123, 128, 132, 133, 139, 142, 152, 152, 156, 159, 160, 167, 172, 196, 200, 203, 205, 208, 208, 210, 211, 215, 222, 229, 233, 250, 252, 253, 257, 258, 259, 265, 277, 280, 287, 293, 294, 298, 303, 309, 311, 316, 323, 325], "highest_polar_longitudinal_frequency_cm-1": 342}, "ground_state": {"method": "r²SCAN", "program": "dft", "energy_above_hull_meV_per_atom": 0, "magnetic_order": "none"}, "notes_on_the_results": {"notes": ["The k-mesh may be coarse for the vibrations. It wasn't refined further, since a small error in their forces would change the static permittivity by under 4%.", "The least direct gap is only 1.42 eV in r²SCAN, whose gaps are usually too narrow, so the electronic permittivity and the figures that grow with it may be too large. In our tests r²SCAN's ε∞ was 7% above measurement in GaAs, but 29% in Cu₂O, whose band edge has d states.", "Of the 12.9 that the ions add to the mean permittivity, 2.33 comes from the vibration at 108 cm⁻¹ (kinetic energy 38% S, 35% La and 27% Zr) and 1.85 from that at 193 cm⁻¹ (87% S and 11% La). The lowest vibration that adds 0.1 or more is at 75 cm⁻¹ (66% La, 17% Zr and 17% S), and adds 0.18. The polar vibrations' mean frequency, weighted by what each adds and taken over inverse squares, is 144 cm⁻¹.", "The lowest optical vibration's kinetic energy is 82% La and 17% S, and the highest one's 93% S.", "The structure's symmetry forbids piezoelectricity."], "on_the_method": {"known_error": "In our tests against measurements, in r²SCAN, electronic permittivities over 5, in transition metals' compounds, were typically 16% too high (12 crystals), and static ones from 20 to 40 were 16% off (20, mostly measured at room temperature)."}}, "run_times": {"this_property": ["r²SCAN DFPT Γ-point phonons, permittivity and Born charges with their ground state (32 atoms, 36 k-points, further k-points of its own for the field's response): 6.4 min on 16 vCPUs (Intel Xeon)."]}}